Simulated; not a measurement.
{"formula": "BaGd2Mn2O7", "space_group": "P4_2/mnm", "property": "magnetic ground state among collinear orders", "method": {"name": "r²SCAN+U (U = 1.7 eV on Mn)", "program": "dft", "known_error": "On oxides and halides with a U in our tests, it told rightly whether a magnet has a net moment or is an antiferromagnet in 158 of 184, missed measured ordered moments by 0.3 μB on average, and gave an order to 10 of 11 that really have none. Its competing phases and elements may have used any of our builds. Put on one zero, their energies agreed within 0.13 meV per atom in nine of ten, but about one magnetic run in fifty ended in another state."}, "notes": ["The moments are spins alone, and a site's is that within a sphere whose radius is about 0.4 of its atom's shortest bond."], "caution": "Some of these results are doubtful; see the notes after them.", "values": {"magnetic_order": "antiferromagnetic", "kind_of_order_is_decided_in_this_method": false, "net_moment_μB_per_formula_unit": 0.0, "site_moments_μB": {"Gd": [6.83, -6.83], "Mn": [3.5, -3.5]}, "list_of_orders": [{"order": "the ground state's order (spins opposed in none of the Mn–Mn pairs at 3.88 Å, none at 3.94 Å, none at 4.00 Å, all at 6.50 Å, none of the Gd–Gd pairs at 3.58 Å, none at 7.30 Å and all of the Gd–Mn pairs at 3.13 Å)", "energy_meV_per_magnetic_atom": -5.3}, {"order": "Gd opposed to Mn (spins opposed in none of the Mn–Mn pairs at 3.88 Å, none at 3.94 Å, none at 4.00 Å, none at 6.50 Å, none of the Gd–Gd pairs at 3.58 Å, none at 7.30 Å and all of the Gd–Mn pairs at 3.13 Å)", "energy_meV_per_magnetic_atom": -3.9}, {"order": "spins opposed in none of the Mn–Mn pairs at 3.88 Å, none at 3.94 Å, none at 4.00 Å, all at 6.50 Å, half of the Gd–Gd pairs at 3.58 Å, half at 7.30 Å and 3/4 of the Gd–Mn pairs at 3.13 Å", "energy_meV_per_magnetic_atom": -3.8}, {"order": "parallel spins", "energy_meV_per_magnetic_atom": 0}, {"order": "spins opposed in all of the Mn–Mn pairs at 3.88 Å, all at 3.94 Å, all at 4.00 Å, half at 6.50 Å, all of the Gd–Gd pairs at 3.58 Å, all at 7.30 Å and half of the Gd–Mn pairs at 3.13 Å", "energy_meV_per_magnetic_atom": 176}]}, "structure": {"cell": {"a": 5.568, "c": 19.903}, "sites": [["Ba", "4f", 0.2446, 0.2446, 0], ["Gd", "8j", 0.2276, 0.2276, 0.1833], ["Mn", "8j", 0.246, 0.246, 0.3975], ["O", "4e", 0, 0, 0.0981], ["O", "4e", 0, 0, 0.3761], ["O", "4g", 0.2706, 0.7294, 0], ["O", "8h", 0, 0.5, 0.1118], ["O", "8j", 0.3053, 0.3053, 0.2903]], "relaxed_in": "r²SCAN+U (U = 1.7 eV on Mn)", "starting_structure": "a measured one from the Crystallography Open Database"}, "ground_state": {"method": "r²SCAN+U", "program": "dft", "energy_above_hull_meV_per_atom": 3}, "notes_on_the_results": {"notes": ["By their coarse meshes of k-points, the list's energies can be several meV off.", "The magnetic order is undecided, since the lowest states are too close to rank with confidence. One of them has a net moment of 6.0 μB per formula unit, and the values are for another. Mn spins are parallel out to 5.71 Å, and opposed in all of the Mn–Mn pairs at 6.50 Å and in none at 6.90 Å. Gd spins are parallel out to 3.58 Å, and opposed in all of the Gd–Gd pairs at 3.86 Å and in none at 3.95 Å. The spins form alternating (110) layers, 2.0 Å apart. The pairs of Mn spins that O bridges at over 140° are Mn–O–Mn at 3.88 to 4.08 Å (155 to 175°), all parallel.", "This is the lowest state found from 69 collinear starts. The list's distances and energies, per Gd or Mn atom, are from rougher runs with fewer k-points, on the structure relaxed from parallel spins. With the full k-points, and relaxed only where that promised a gain, this state lies 5.4 meV per Gd or Mn atom below parallel spins. Relaxing this order promised next to no gain, so its structure is the one to which the parallel start relaxed. The list leaves out further states, from −3.8 up.", "The electrons with a U may settle in several states, and this is the lowest that a search found in this cell.", "The crystal comes out as a metal with its U, which suits insulators: a U favours moments, and an order of charges or orbitals that would open a gap can be missed."]}}